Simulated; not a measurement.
{"material": "amorphous Y₀.₉Hf₀.₁O₁.₅₅ on GaN", "family": "amorphous insulators on GaN and silicon carbide", "design": {"channel": "GaN", "host": "Y", "guest": "Hf", "share": 0.1, "nitrogen": 0}, "what": "one periodic stack of partly crystallised Y₀.₉Hf₀.₁O₁.₅₅ and GaN(0001), with two interfaces", "formula": "Ga120Hf4Y36H18N120O71", "method": "Quenched from the melt with the learned potential PET-MAD, and partly relaxed in r²SCAN with the channel's inner planes held. The barriers use this stack's line-up, HSE06 edges for the channel, and dielectric-dependent PBE0 edges for the vibrating glass. The channel is two mirrored halves, whose backs are capped with hydrogen and face each other across a gap.", "check_against_measurements": {"summary": "Barriers for holes were compared with 18 photoemission values from three groups, mostly of simple oxides on GaN. A change of insulator within one group's values was 0.63 eV off, against 1.03 eV for predicting no change, but among the metal oxides alone it was hardly better than predicting no change. Barriers for electrons failed the same check (1.6 eV off, no better than no change), and oxynitrides, the interface's own dipole and the other properties are unchecked.", "properties": {"barrier for holes": {"bar": "missed, with an error in a change of 0.63 eV, where 0.5 was allowed and predicting no change gives 1.03", "least_change_taken_as_resolved": "0.65 eV"}}, "failed": {"barrier for electrons": "an error in a change of 1.63 eV, against a bar of 0.50 and 1.60 for predicting no change"}}, "known_limit": "Against 12 measured cases on GaN and SiC, ten of this method's conduction edges were within about 0.8 eV, as often high as low. MgO's was about 3 eV too low, and that of an oxide of Al and Ti 1.5 eV too high. So a change in the barrier for electrons between insulators was no better than predicting none.", "caveats": ["By our own rule, a cell is partly crystallised if its cations' strongest Bragg peak is over half a perfect crystal's. Glassy ones have 0.15 to 0.4 of it, and some lie between.", "The hybrid's gaps of these glasses can miss those of real films by about 2 eV either way. Silica's is 9.9 eV against a measured 8.9 (Afanas'ev and Stesmans, 2000), and MgO's barriers on GaN are 2.3 eV for holes and 0.1 for electrons, against a measured 1.2 and 2.8 (Supardan and colleagues, 2019)."], "quench_ps": 13.8, "partly_crystallised": true, "strongest_bragg_peak_of_the_cations": 0.711, "barriers_ev": {"electrons": 1.117, "holes": 1.475}, "r2scan_gap_at_one_k_point_ev": 1.639, "largest_force_left_ev_angstrom": 0.106, "structure_from_learned_potential": {"lattice_angstrom": [[9.567, 5.524, 0.0], [-9.567, 5.524, 0.0], [0.0, 0.0, 45.447]], "sites_fractional": [["Ga", 0.9966, 0.5035, 0.6181], ["Ga", 0.1702, 0.832, 0.6191], ["Ga", 0.0008, 0.0008, 0.6076], ["Ga", 0.1611, 0.3337, 0.6174], ["Ga", 0.3341, 0.6623, 0.6178], ["Ga", 0.3338, 0.1636, 0.6184], ["Ga", 0.4922, 0.4891, 0.6175], ["Ga", 0.664, 0.827, 0.6162], ["Ga", 0.5006, 0.9937, 0.6176], ["Ga", 0.6686, 0.3357, 0.6181], ["Ga", 0.8337, 0.6709, 0.6174], ["Ga", 0.8319, 0.1625, 0.6156], ["N", 0.1674, 0.666, 0.604], ["N", 0.334, 0.9972, 0.6038], ["N", 0.1688, 0.1685, 0.6028], ["N", 0.3293, 0.4958, 0.6028], ["N", 0.4994, 0.8294, 0.6024], ["N", 0.4987, 0.3275, 0.603], ["N", 0.662, 0.6594, 0.6034], ["N", 0.8308, 0.9947, 0.6014], ["N", 0.665, 0.165, 0.6037], ["N", 0.8315, 0.5035, 0.603], ["N", 0.0053, 0.8346, 0.6028], ["N", 0.995, 0.3341, 0.6029], ["Ga", 0.167, 0.6662, 0.5609], ["Ga", 0.3334, 0.9997, 0.5608], ["Ga", 0.1699, 0.17, 0.5593], ["Ga", 0.3335, 0.5004, 0.5603], ["Ga", 0.4992, 0.8329, 0.56], ["Ga", 0.5003, 0.3328, 0.5605], ["Ga", 0.6658, 0.6649, 0.5605], ["Ga", 0.8308, 0.9991, 0.5585], ["Ga", 0.6657, 0.1667, 0.5606], ["Ga", 0.833, 0.4999, 0.5604], ["Ga", 0.0012, 0.8309, 0.5592], ["Ga", 0.9994, 0.3342, 0.5603], ["N", 0.0, 0.5, 0.5461], ["N", 0.1667, 0.8333, 0.5461], ["N", 0.0, 0.0, 0.5461], ["N", 0.1667, 0.3333, 0.5461], ["N", 0.3333, 0.6667, 0.5461], ["N", 0.3333, 0.1667, 0.5461], ["N", 0.5, 0.5, 0.5461], ["N", 0.6667, 0.8333, 0.5461], ["N", 0.5, 0.0, 0.5461], ["N", 0.6667, 0.3333, 0.5461], ["N", 0.8333, 0.6667, 0.5461], ["N", 0.8333, 0.1667, 0.5461], ["Ga", 0.0, 0.5, 0.5031], ["Ga", 0.1667, 0.8333, 0.5031], ["Ga", 0.0, 0.0, 0.5031], ["Ga", 0.1667, 0.3333, 0.5031], ["Ga", 0.3333, 0.6667, 0.5031], ["Ga", 0.3333, 0.1667, 0.5031], ["Ga", 0.5, 0.5, 0.5031], ["Ga", 0.6667, 0.8333, 0.5031], ["Ga", 0.5, 0.0, 0.5031], ["Ga", 0.6667, 0.3333, 0.5031], ["Ga", 0.8333, 0.6667, 0.5031], ["Ga", 0.8333, 0.1667, 0.5031], ["N", 0.1667, 0.6667, 0.489], ["N", 0.3333, 1.0, 0.489], ["N", 0.1667, 0.1667, 0.489], ["N", 0.3333, 0.5, 0.489], ["N", 0.5, 0.8333, 0.489], ["N", 0.5, 0.3333, 0.489], ["N", 0.6667, 0.6667, 0.489], ["N", 0.8333, 1.0, 0.489], ["N", 0.6667, 0.1667, 0.489], ["N", 0.8333, 0.5, 0.489], ["N", 0.0, 0.8333, 0.489], ["N", 1.0, 0.3333, 0.489], ["Ga", 0.1667, 0.6667, 0.4459], ["Ga", 0.3333, 1.0, 0.4459], ["Ga", 0.1667, 0.1667, 0.4459], ["Ga", 0.3333, 0.5, 0.4459], ["Ga", 0.5, 0.8333, 0.4459], ["Ga", 0.5, 0.3333, 0.4459], ["Ga", 0.6667, 0.6667, 0.4459], ["Ga", 0.8333, 1.0, 0.4459], ["Ga", 0.6667, 0.1667, 0.4459], ["Ga", 0.8333, 0.5, 0.4459], ["Ga", 0.0, 0.8333, 0.4459], ["Ga", 1.0, 0.3333, 0.4459], ["N", 0.0, 0.5, 0.4318], ["N", 0.1667, 0.8333, 0.4318], ["N", 0.0, 0.0, 0.4318], ["N", 0.1667, 0.3333, 0.4318], ["N", 0.3333, 0.6667, 0.4318], ["N", 0.3333, 0.1667, 0.4318], ["N", 0.5, 0.5, 0.4318], ["N", 0.6667, 0.8333, 0.4318], ["N", 0.5, 0.0, 0.4318], ["N", 0.6667, 0.3333, 0.4318], ["N", 0.8333, 0.6667, 0.4318], ["N", 0.8333, 0.1667, 0.4318], ["Ga", 0.0, 0.5, 0.3888], ["Ga", 0.1667, 0.8333, 0.3888], ["Ga", 0.0, 0.0, 0.3888], ["Ga", 0.1667, 0.3333, 0.3888], ["Ga", 0.3333, 0.6667, 0.3888], ["Ga", 0.3333, 0.1667, 0.3888], ["Ga", 0.5, 0.5, 0.3888], ["Ga", 0.6667, 0.8333, 0.3888], ["Ga", 0.5, 0.0, 0.3888], ["Ga", 0.6667, 0.3333, 0.3888], ["Ga", 0.8333, 0.6667, 0.3888], ["Ga", 0.8333, 0.1667, 0.3888], ["N", 0.1667, 0.6667, 0.3747], ["N", 0.3333, 1.0, 0.3747], ["N", 0.1667, 0.1667, 0.3747], ["N", 0.3333, 0.5, 0.3747], ["N", 0.5, 0.8333, 0.3747], ["N", 0.5, 0.3333, 0.3747], ["N", 0.6667, 0.6667, 0.3747], ["N", 0.8333, 1.0, 0.3747], ["N", 0.6667, 0.1667, 0.3747], ["N", 0.8333, 0.5, 0.3747], ["N", 0.0, 0.8333, 0.3747], ["N", 1.0, 0.3333, 0.3747], ["H", 0.3333, 1.0, 0.3523], ["H", 0.1667, 0.1667, 0.3523], ["H", 0.3333, 0.5, 0.3523], ["H", 0.5, 0.8333, 0.3523], ["H", 0.6667, 0.6667, 0.3523], ["H", 0.6667, 0.1667, 0.3523], ["H", 0.8333, 0.5, 0.3523], ["H", 0.0, 0.8333, 0.3523], ["H", 1.0, 0.3333, 0.3523], ["Ga", 0.0021, 0.5047, 0.9989], ["Ga", 0.168, 0.8358, 0.9996], ["Ga", 0.9977, 0.0041, 0.9975], ["Ga", 0.163, 0.3362, 0.9999], ["Ga", 0.3311, 0.6674, 0.0012], ["Ga", 0.3345, 0.1659, 0.999], ["Ga", 0.5008, 0.499, 0.9995], ["Ga", 0.6676, 0.8317, 0.0005], ["Ga", 0.506, 0.9966, 0.9981], ["Ga", 0.668, 0.3315, 0.0001], ["Ga", 0.8369, 0.6706, 0.0006], ["Ga", 0.8355, 0.1716, 0.0004], ["N", 0.1657, 0.669, 0.0145], ["N", 0.3377, 0.0004, 0.0128], ["N", 0.1668, 0.1686, 0.0126], ["N", 0.3339, 0.5002, 0.0135], ["N", 0.5003, 0.8308, 0.0144], ["N", 0.5002, 0.3329, 0.0138], ["N", 0.6667, 0.6646, 0.0143], ["N", 0.8329, 0.0022, 0.0138], ["N", 0.6672, 0.1659, 0.0143], ["N", 0.8347, 0.5009, 0.0136], ["N", 0.0029, 0.8399, 0.0136], ["N", 0.0003, 0.3385, 0.0146], ["Ga", 0.1661, 0.6669, 0.0572], ["Ga", 0.3344, 0.0001, 0.0563], ["Ga", 0.1664, 0.1664, 0.0562], ["Ga", 0.3337, 0.5, 0.0568], ["Ga", 0.5005, 0.8338, 0.0571], ["Ga", 0.5, 0.3331, 0.0568], ["Ga", 0.6665, 0.6661, 0.0571], ["Ga", 0.8336, 0.0003, 0.0567], ["Ga", 0.6666, 0.1664, 0.0569], ["Ga", 0.8339, 0.5001, 0.0567], ["Ga", 0.0006, 0.8348, 0.0567], ["Ga", 0.0, 0.3341, 0.0572], ["N", 0.0, 0.5, 0.0712], ["N", 0.1667, 0.8333, 0.0712], ["N", 0.0, 0.0, 0.0712], ["N", 0.1667, 0.3333, 0.0712], ["N", 0.3333, 0.6667, 0.0712], ["N", 0.3333, 0.1667, 0.0712], ["N", 0.5, 0.5, 0.0712], ["N", 0.6667, 0.8333, 0.0712], ["N", 0.5, 0.0, 0.0712], ["N", 0.6667, 0.3333, 0.0712], ["N", 0.8333, 0.6667, 0.0712], ["N", 0.8333, 0.1667, 0.0712], ["Ga", 0.0, 0.5, 0.1143], ["Ga", 0.1667, 0.8333, 0.1143], ["Ga", 0.0, 0.0, 0.1143], ["Ga", 0.1667, 0.3333, 0.1143], ["Ga", 0.3333, 0.6667, 0.1143], ["Ga", 0.3333, 0.1667, 0.1143], ["Ga", 0.5, 0.5, 0.1143], ["Ga", 0.6667, 0.8333, 0.1143], ["Ga", 0.5, 0.0, 0.1143], ["Ga", 0.6667, 0.3333, 0.1143], ["Ga", 0.8333, 0.6667, 0.1143], ["Ga", 0.8333, 0.1667, 0.1143], ["N", 0.1667, 0.6667, 0.1284], ["N", 0.3333, 1.0, 0.1284], ["N", 0.1667, 0.1667, 0.1284], ["N", 0.3333, 0.5, 0.1284], ["N", 0.5, 0.8333, 0.1284], ["N", 0.5, 0.3333, 0.1284], ["N", 0.6667, 0.6667, 0.1284], ["N", 0.8333, 1.0, 0.1284], ["N", 0.6667, 0.1667, 0.1284], ["N", 0.8333, 0.5, 0.1284], ["N", 0.0, 0.8333, 0.1284], ["N", 1.0, 0.3333, 0.1284], ["Ga", 0.1667, 0.6667, 0.1714], ["Ga", 0.3333, 1.0, 0.1714], ["Ga", 0.1667, 0.1667, 0.1714], ["Ga", 0.3333, 0.5, 0.1714], ["Ga", 0.5, 0.8333, 0.1714], ["Ga", 0.5, 0.3333, 0.1714], ["Ga", 0.6667, 0.6667, 0.1714], ["Ga", 0.8333, 1.0, 0.1714], ["Ga", 0.6667, 0.1667, 0.1714], ["Ga", 0.8333, 0.5, 0.1714], ["Ga", 0.0, 0.8333, 0.1714], ["Ga", 1.0, 0.3333, 0.1714], ["N", 0.0, 0.5, 0.1855], ["N", 0.1667, 0.8333, 0.1855], ["N", 0.0, 0.0, 0.1855], ["N", 0.1667, 0.3333, 0.1855], ["N", 0.3333, 0.6667, 0.1855], ["N", 0.3333, 0.1667, 0.1855], ["N", 0.5, 0.5, 0.1855], ["N", 0.6667, 0.8333, 0.1855], ["N", 0.5, 0.0, 0.1855], ["N", 0.6667, 0.3333, 0.1855], ["N", 0.8333, 0.6667, 0.1855], ["N", 0.8333, 0.1667, 0.1855], ["Ga", 0.0, 0.5, 0.2286], ["Ga", 0.1667, 0.8333, 0.2286], ["Ga", 0.0, 0.0, 0.2286], ["Ga", 0.1667, 0.3333, 0.2286], ["Ga", 0.3333, 0.6667, 0.2286], ["Ga", 0.3333, 0.1667, 0.2286], ["Ga", 0.5, 0.5, 0.2286], ["Ga", 0.6667, 0.8333, 0.2286], ["Ga", 0.5, 0.0, 0.2286], ["Ga", 0.6667, 0.3333, 0.2286], ["Ga", 0.8333, 0.6667, 0.2286], ["Ga", 0.8333, 0.1667, 0.2286], ["N", 0.1667, 0.6667, 0.2427], ["N", 0.3333, 1.0, 0.2427], ["N", 0.1667, 0.1667, 0.2427], ["N", 0.3333, 0.5, 0.2427], ["N", 0.5, 0.8333, 0.2427], ["N", 0.5, 0.3333, 0.2427], ["N", 0.6667, 0.6667, 0.2427], ["N", 0.8333, 1.0, 0.2427], ["N", 0.6667, 0.1667, 0.2427], ["N", 0.8333, 0.5, 0.2427], ["N", 0.0, 0.8333, 0.2427], ["N", 1.0, 0.3333, 0.2427], ["H", 0.3333, 1.0, 0.2651], ["H", 0.1667, 0.1667, 0.2651], ["H", 0.3333, 0.5, 0.2651], ["H", 0.5, 0.8333, 0.2651], ["H", 0.6667, 0.6667, 0.2651], ["H", 0.6667, 0.1667, 0.2651], ["H", 0.8333, 0.5, 0.2651], ["H", 0.0, 0.8333, 0.2651], ["H", 1.0, 0.3333, 0.2651], ["O", 0.1449, 0.0486, 0.8391], ["O", 0.1241, 0.3197, 0.9033], ["Y", 0.061, 0.8714, 0.8077], ["Y", 0.5097, 0.1597, 0.6827], ["O", 0.0926, 0.5221, 0.8409], ["Y", 0.9244, 0.354, 0.8145], ["O", 0.858, 0.192, 0.9599], ["Y", 0.7534, 0.5472, 0.8118], ["O", 0.2702, 0.1726, 0.8941], ["O", 0.1932, 0.8213, 0.8381], ["O", 0.9021, 0.7316, 0.8387], ["Y", 0.025, 0.9002, 0.6845], ["O", 0.5285, 0.8268, 0.706], ["O", 0.9751, 0.508, 0.6578], ["O", 0.0626, 0.5148, 0.7784], ["O", 0.8457, 0.6751, 0.9603], ["O", 0.1291, 0.312, 0.6566], ["O", 0.723, 0.36, 0.7859], ["O", 0.3857, 0.6906, 0.8401], ["Y", 0.464, 0.4065, 0.7501], ["O", 0.3699, 0.4815, 0.7165], ["O", 0.5315, 0.9952, 0.9581], ["O", 0.1496, 0.3464, 0.9592], ["O", 0.1421, 0.8119, 0.9007], ["O", 0.0651, 0.5262, 0.9032], ["Y", 0.8043, 0.5415, 0.6864], ["O", 0.682, 0.8584, 0.8374], ["Y", 0.199, 0.2249, 0.8082], ["Y", 0.2416, 0.5135, 0.8743], ["Y", 0.0676, 0.1482, 0.8728], ["O", 0.2057, 0.8451, 0.7725], ["O", 0.8146, 0.4323, 0.8454], ["O", 0.6688, 0.8221, 0.9601], ["Y", 0.4735, 0.8575, 0.75], ["O", 0.8621, 0.7186, 0.6565], ["O", 0.9264, 0.9557, 0.8959], ["O", 0.0755, 0.3112, 0.7144], ["Y", 0.5211, 0.6353, 0.685], ["Y", 0.2824, 0.0044, 0.87], ["O", 0.8357, 0.6511, 0.9001], ["O", 0.8518, 0.9583, 0.7088], ["Y", 0.0338, 0.6545, 0.7468], ["Y", 0.6909, 0.2373, 0.8731], ["O", 0.3689, 0.6637, 0.7761], ["Y", 0.5356, 0.6797, 0.8094], ["Hf", 0.1864, 0.6904, 0.9327], ["O", 0.6675, 0.8264, 0.6562], ["O", 0.9005, 0.6961, 0.7771], ["Y", 0.5004, 0.1411, 0.9353], ["Y", 0.7651, 0.7634, 0.8711], ["Y", 0.4607, 0.3727, 0.8683], ["Y", 0.7948, 0.0021, 0.9329], ["Y", 0.5115, 0.8603, 0.8713], ["Y", 0.9939, 0.8419, 0.932], ["Y", 0.7726, 0.7496, 0.7481], ["Y", 0.7496, 0.2583, 0.7466], ["Y", 0.2068, 0.4888, 0.7446], ["O", 0.3227, 0.1533, 0.6587], ["Y", 0.293, 0.3108, 0.9335], ["O", 0.348, 0.6684, 0.6582], ["Y", 0.2259, 0.6817, 0.8096], ["O", 0.6586, 0.59, 0.7146], ["O", 0.6043, 0.5655, 0.8418], ["O", 0.1559, 0.0808, 0.715], ["O", 0.9986, 0.0096, 0.7823], ["O", 0.5964, 0.3328, 0.9012], ["O", 0.1769, 0.8351, 0.6606], ["O", 0.5329, 0.0683, 0.7634], ["O", 0.3417, 0.1683, 0.958], ["O", 0.1601, 0.8254, 0.9585], ["O", 0.3786, 0.2101, 0.7823], ["Hf", 0.317, 0.8011, 0.6836], ["O", 0.98, 0.004, 0.9567], ["O", 0.2222, 0.6761, 0.7189], ["O", 0.6722, 0.3452, 0.6587], ["O", 0.3772, 0.9644, 0.7116], ["O", 0.0221, 0.5171, 0.9573], ["O", 0.6117, 0.5746, 0.7784], ["O", 0.4917, 0.0345, 0.8884], ["O", 0.2209, 0.3185, 0.7648], ["O", 0.8303, 0.1306, 0.6551], ["O", 0.664, 0.3249, 0.9595], ["O", 0.7052, 0.1416, 0.8279], ["Y", 0.5434, 0.1761, 0.8047], ["O", 0.8354, 0.2072, 0.9023], ["Y", 0.2704, 0.293, 0.6863], ["Y", 0.0117, 0.1302, 0.7423], ["O", 0.709, 0.1515, 0.7038], ["O", 0.8746, 0.1927, 0.7697], ["O", 0.3435, 0.7129, 0.9023], ["O", 0.4216, 0.4966, 0.9017], ["O", 0.8851, 0.4483, 0.7191], ["Y", 0.9491, 0.3291, 0.6811], ["Hf", 0.7075, 0.9815, 0.6852], ["Hf", 0.9934, 0.3456, 0.9323], ["O", 0.639, 0.8252, 0.9007], ["O", 0.4985, 0.4955, 0.9576], ["O", 0.4981, 0.9752, 0.6584], ["O", 0.6623, 0.8552, 0.7718], ["O", 0.2797, 0.3662, 0.845], ["Y", 0.6896, 0.5027, 0.9353], ["O", 0.951, 0.7457, 0.7156], ["Y", 0.3115, 0.055, 0.7458], ["O", 0.4628, 0.2559, 0.7197], ["Y", 0.488, 0.6776, 0.9344], ["Y", 0.9971, 0.6337, 0.8694], ["Y", 0.8052, 0.026, 0.8056], ["O", 0.4665, 0.1963, 0.8461], ["O", 0.457, 0.4593, 0.6569], ["O", 0.9925, 0.1989, 0.8288], ["O", 0.3198, 0.6712, 0.9603]]}, "structure_after_r2scan": {"lattice_angstrom": [[9.567, 5.524, 0.0], [-9.567, 5.524, 0.0], [0.0, 0.0, 45.447]], "sites_fractional": [["Ga", 0.9964, 0.5038, 0.6187], ["Ga", 0.1703, 0.8323, 0.6194], ["Ga", 0.0002, 0.0011, 0.6081], ["Ga", 0.16, 0.3342, 0.6171], ["Ga", 0.334, 0.6627, 0.618], ["Ga", 0.3334, 0.1641, 0.619], ["Ga", 0.4915, 0.4893, 0.6177], ["Ga", 0.6637, 0.8272, 0.6165], ["Ga", 0.5006, 0.9943, 0.6179], ["Ga", 0.6686, 0.3366, 0.6186], ["Ga", 0.8343, 0.6722, 0.6181], ["Ga", 0.8317, 0.1626, 0.6159], ["N", 0.1672, 0.6664, 0.6043], ["N", 0.3339, 0.998, 0.6042], ["N", 0.1686, 0.1689, 0.6032], ["N", 0.3291, 0.4964, 0.6028], ["N", 0.4994, 0.83, 0.6027], ["N", 0.4985, 0.3278, 0.6034], ["N", 0.6621, 0.6598, 0.6037], ["N", 0.8303, 0.995, 0.6016], ["N", 0.6649, 0.1657, 0.604], ["N", 0.8316, 0.5044, 0.6034], ["N", 0.0055, 0.8351, 0.6032], ["N", 0.9941, 0.3344, 0.603], ["Ga", 0.1669, 0.6663, 0.5611], ["Ga", 0.3335, 0.9997, 0.5611], ["Ga", 0.1701, 0.1698, 0.5595], ["Ga", 0.3333, 0.5004, 0.5604], ["Ga", 0.4992, 0.8328, 0.5602], ["Ga", 0.5004, 0.3329, 0.5607], ["Ga", 0.6657, 0.665, 0.5607], ["Ga", 0.8307, 0.9993, 0.5587], ["Ga", 0.6655, 0.1669, 0.5608], ["Ga", 0.8329, 0.5, 0.5608], ["Ga", 0.001, 0.8309, 0.5595], ["Ga", 0.9994, 0.3345, 0.5604], ["N", 0.0, 0.5, 0.5461], ["N", 0.1667, 0.8333, 0.5461], ["N", 0.0, 0.0, 0.5461], ["N", 0.1667, 0.3333, 0.5461], ["N", 0.3333, 0.6667, 0.5461], ["N", 0.3333, 0.1667, 0.5461], ["N", 0.5, 0.5, 0.5461], ["N", 0.6667, 0.8333, 0.5461], ["N", 0.5, 0.0, 0.5461], ["N", 0.6667, 0.3333, 0.5461], ["N", 0.8333, 0.6667, 0.5461], ["N", 0.8333, 0.1667, 0.5461], ["Ga", 0.0, 0.5, 0.5031], ["Ga", 0.1667, 0.8333, 0.5031], ["Ga", 0.0, 0.0, 0.5031], ["Ga", 0.1667, 0.3333, 0.5031], ["Ga", 0.3333, 0.6667, 0.5031], ["Ga", 0.3333, 0.1667, 0.5031], ["Ga", 0.5, 0.5, 0.5031], ["Ga", 0.6667, 0.8333, 0.5031], ["Ga", 0.5, 0.0, 0.5031], ["Ga", 0.6667, 0.3333, 0.5031], ["Ga", 0.8333, 0.6667, 0.5031], ["Ga", 0.8333, 0.1667, 0.5031], ["N", 0.1667, 0.6667, 0.489], ["N", 0.3333, 1.0, 0.489], ["N", 0.1667, 0.1667, 0.489], ["N", 0.3333, 0.5, 0.489], ["N", 0.5, 0.8333, 0.489], ["N", 0.5, 0.3333, 0.489], ["N", 0.6667, 0.6667, 0.489], ["N", 0.8333, 1.0, 0.489], ["N", 0.6667, 0.1667, 0.489], ["N", 0.8333, 0.5, 0.489], ["N", 0.0, 0.8333, 0.489], ["N", 1.0, 0.3333, 0.489], ["Ga", 0.1667, 0.6667, 0.4459], ["Ga", 0.3333, 1.0, 0.4459], ["Ga", 0.1667, 0.1667, 0.4459], ["Ga", 0.3333, 0.5, 0.4459], ["Ga", 0.5, 0.8333, 0.4459], ["Ga", 0.5, 0.3333, 0.4459], ["Ga", 0.6667, 0.6667, 0.4459], ["Ga", 0.8333, 1.0, 0.4459], ["Ga", 0.6667, 0.1667, 0.4459], ["Ga", 0.8333, 0.5, 0.4459], ["Ga", 0.0, 0.8333, 0.4459], ["Ga", 1.0, 0.3333, 0.4459], ["N", 0.0, 0.5, 0.4318], ["N", 0.1667, 0.8333, 0.4318], ["N", 0.0, 0.0, 0.4318], ["N", 0.1667, 0.3333, 0.4318], ["N", 0.3333, 0.6667, 0.4318], ["N", 0.3333, 0.1667, 0.4318], ["N", 0.5, 0.5, 0.4318], ["N", 0.6667, 0.8333, 0.4318], ["N", 0.5, 0.0, 0.4318], ["N", 0.6667, 0.3333, 0.4318], ["N", 0.8333, 0.6667, 0.4318], ["N", 0.8333, 0.1667, 0.4318], ["Ga", 0.0, 0.5, 0.3888], ["Ga", 0.1667, 0.8333, 0.3888], ["Ga", 0.0, 0.0, 0.3888], ["Ga", 0.1667, 0.3333, 0.3888], ["Ga", 0.3333, 0.6667, 0.3888], ["Ga", 0.3333, 0.1667, 0.3888], ["Ga", 0.5, 0.5, 0.3888], ["Ga", 0.6667, 0.8333, 0.3888], ["Ga", 0.5, 0.0, 0.3888], ["Ga", 0.6667, 0.3333, 0.3888], ["Ga", 0.8333, 0.6667, 0.3888], ["Ga", 0.8333, 0.1667, 0.3888], ["N", 0.1667, 0.6667, 0.3747], ["N", 0.3333, 1.0, 0.3747], ["N", 0.1667, 0.1667, 0.3747], ["N", 0.3333, 0.5, 0.3747], ["N", 0.5, 0.8333, 0.3747], ["N", 0.5, 0.3333, 0.3747], ["N", 0.6667, 0.6667, 0.3747], ["N", 0.8333, 1.0, 0.3747], ["N", 0.6667, 0.1667, 0.3747], ["N", 0.8333, 0.5, 0.3747], ["N", 0.0, 0.8333, 0.3747], ["N", 1.0, 0.3333, 0.3747], ["H", 0.3333, 1.0, 0.3523], ["H", 0.1667, 0.1667, 0.3523], ["H", 0.3333, 0.5, 0.3523], ["H", 0.5, 0.8333, 0.3523], ["H", 0.6667, 0.6667, 0.3523], ["H", 0.6667, 0.1667, 0.3523], ["H", 0.8333, 0.5, 0.3523], ["H", 0.0, 0.8333, 0.3523], ["H", 1.0, 0.3333, 0.3523], ["Ga", 0.0025, 0.5044, 0.9993], ["Ga", 0.1682, 0.8354, 0.0001], ["Ga", 0.9985, 0.0037, 0.9981], ["Ga", 0.1637, 0.3365, 0.0003], ["Ga", 0.3319, 0.6679, 0.0015], ["Ga", 0.3352, 0.1667, 0.9995], ["Ga", 0.5017, 0.4998, 0.9999], ["Ga", 0.668, 0.8331, 0.0009], ["Ga", 0.5048, 0.9972, 0.9989], ["Ga", 0.6684, 0.3324, 0.0006], ["Ga", 0.8371, 0.671, 0.0009], ["Ga", 0.8359, 0.1713, 0.0006], ["N", 0.1662, 0.6688, 0.0147], ["N", 0.3369, 0.0006, 0.0134], ["N", 0.1674, 0.169, 0.0129], ["N", 0.3345, 0.5007, 0.0138], ["N", 0.5006, 0.8316, 0.0147], ["N", 0.501, 0.3338, 0.0142], ["N", 0.6675, 0.6658, 0.0145], ["N", 0.8339, 0.0027, 0.0141], ["N", 0.6679, 0.1665, 0.0144], ["N", 0.8356, 0.5017, 0.0138], ["N", 0.0033, 0.8397, 0.0139], ["N", 0.0007, 0.3386, 0.0148], ["Ga", 0.1661, 0.6668, 0.0573], ["Ga", 0.3342, 0.0001, 0.0565], ["Ga", 0.1665, 0.1666, 0.0563], ["Ga", 0.3337, 0.4999, 0.0569], ["Ga", 0.5003, 0.8337, 0.0572], ["Ga", 0.5001, 0.3334, 0.0569], ["Ga", 0.6666, 0.6663, 0.0571], ["Ga", 0.8338, 0.0005, 0.0569], ["Ga", 0.6667, 0.1664, 0.057], ["Ga", 0.8339, 0.5001, 0.0568], ["Ga", 0.0007, 0.8348, 0.0567], ["Ga", 0.0, 0.3343, 0.0572], ["N", 0.0, 0.5, 0.0712], ["N", 0.1667, 0.8333, 0.0712], ["N", 0.0, 0.0, 0.0712], ["N", 0.1667, 0.3333, 0.0712], ["N", 0.3333, 0.6667, 0.0712], ["N", 0.3333, 0.1667, 0.0712], ["N", 0.5, 0.5, 0.0712], ["N", 0.6667, 0.8333, 0.0712], ["N", 0.5, 0.0, 0.0712], ["N", 0.6667, 0.3333, 0.0712], ["N", 0.8333, 0.6667, 0.0712], ["N", 0.8333, 0.1667, 0.0712], ["Ga", 0.0, 0.5, 0.1143], ["Ga", 0.1667, 0.8333, 0.1143], ["Ga", 0.0, 0.0, 0.1143], ["Ga", 0.1667, 0.3333, 0.1143], ["Ga", 0.3333, 0.6667, 0.1143], ["Ga", 0.3333, 0.1667, 0.1143], ["Ga", 0.5, 0.5, 0.1143], ["Ga", 0.6667, 0.8333, 0.1143], ["Ga", 0.5, 0.0, 0.1143], ["Ga", 0.6667, 0.3333, 0.1143], ["Ga", 0.8333, 0.6667, 0.1143], ["Ga", 0.8333, 0.1667, 0.1143], ["N", 0.1667, 0.6667, 0.1284], ["N", 0.3333, 1.0, 0.1284], ["N", 0.1667, 0.1667, 0.1284], ["N", 0.3333, 0.5, 0.1284], ["N", 0.5, 0.8333, 0.1284], ["N", 0.5, 0.3333, 0.1284], ["N", 0.6667, 0.6667, 0.1284], ["N", 0.8333, 1.0, 0.1284], ["N", 0.6667, 0.1667, 0.1284], ["N", 0.8333, 0.5, 0.1284], ["N", 0.0, 0.8333, 0.1284], ["N", 1.0, 0.3333, 0.1284], ["Ga", 0.1667, 0.6667, 0.1714], ["Ga", 0.3333, 1.0, 0.1714], ["Ga", 0.1667, 0.1667, 0.1714], ["Ga", 0.3333, 0.5, 0.1714], ["Ga", 0.5, 0.8333, 0.1714], ["Ga", 0.5, 0.3333, 0.1714], ["Ga", 0.6667, 0.6667, 0.1714], ["Ga", 0.8333, 1.0, 0.1714], ["Ga", 0.6667, 0.1667, 0.1714], ["Ga", 0.8333, 0.5, 0.1714], ["Ga", 0.0, 0.8333, 0.1714], ["Ga", 1.0, 0.3333, 0.1714], ["N", 0.0, 0.5, 0.1855], ["N", 0.1667, 0.8333, 0.1855], ["N", 0.0, 0.0, 0.1855], ["N", 0.1667, 0.3333, 0.1855], ["N", 0.3333, 0.6667, 0.1855], ["N", 0.3333, 0.1667, 0.1855], ["N", 0.5, 0.5, 0.1855], ["N", 0.6667, 0.8333, 0.1855], ["N", 0.5, 0.0, 0.1855], ["N", 0.6667, 0.3333, 0.1855], ["N", 0.8333, 0.6667, 0.1855], ["N", 0.8333, 0.1667, 0.1855], ["Ga", 0.0, 0.5, 0.2286], ["Ga", 0.1667, 0.8333, 0.2286], ["Ga", 0.0, 0.0, 0.2286], ["Ga", 0.1667, 0.3333, 0.2286], ["Ga", 0.3333, 0.6667, 0.2286], ["Ga", 0.3333, 0.1667, 0.2286], ["Ga", 0.5, 0.5, 0.2286], ["Ga", 0.6667, 0.8333, 0.2286], ["Ga", 0.5, 0.0, 0.2286], ["Ga", 0.6667, 0.3333, 0.2286], ["Ga", 0.8333, 0.6667, 0.2286], ["Ga", 0.8333, 0.1667, 0.2286], ["N", 0.1667, 0.6667, 0.2427], ["N", 0.3333, 1.0, 0.2427], ["N", 0.1667, 0.1667, 0.2427], ["N", 0.3333, 0.5, 0.2427], ["N", 0.5, 0.8333, 0.2427], ["N", 0.5, 0.3333, 0.2427], ["N", 0.6667, 0.6667, 0.2427], ["N", 0.8333, 1.0, 0.2427], ["N", 0.6667, 0.1667, 0.2427], ["N", 0.8333, 0.5, 0.2427], ["N", 0.0, 0.8333, 0.2427], ["N", 1.0, 0.3333, 0.2427], ["H", 0.3333, 1.0, 0.2651], ["H", 0.1667, 0.1667, 0.2651], ["H", 0.3333, 0.5, 0.2651], ["H", 0.5, 0.8333, 0.2651], ["H", 0.6667, 0.6667, 0.2651], ["H", 0.6667, 0.1667, 0.2651], ["H", 0.8333, 0.5, 0.2651], ["H", 0.0, 0.8333, 0.2651], ["H", 1.0, 0.3333, 0.2651], ["O", 0.1488, 0.05, 0.8391], ["O", 0.1244, 0.3177, 0.9036], ["Y", 0.0647, 0.8736, 0.8076], ["Y", 0.5095, 0.1594, 0.6831], ["O", 0.095, 0.5227, 0.841], ["Y", 0.9255, 0.3553, 0.814], ["O", 0.8604, 0.19, 0.9603], ["Y", 0.7565, 0.5489, 0.812], ["O", 0.2731, 0.1721, 0.8946], ["O", 0.1973, 0.8227, 0.8383], ["O", 0.9072, 0.7337, 0.8388], ["Y", 0.0309, 0.9024, 0.685], ["O", 0.529, 0.8261, 0.706], ["O", 0.9742, 0.5078, 0.6585], ["O", 0.0666, 0.5183, 0.7786], ["O", 0.845, 0.6757, 0.9607], ["O", 0.1253, 0.3134, 0.6563], ["O", 0.7248, 0.3595, 0.787], ["O", 0.3892, 0.6907, 0.8403], ["Y", 0.4697, 0.4066, 0.75], ["O", 0.3715, 0.4776, 0.7166], ["O", 0.5239, 0.996, 0.9592], ["O", 0.1513, 0.3459, 0.9597], ["O", 0.1467, 0.8134, 0.9012], ["O", 0.0678, 0.5267, 0.9036], ["Y", 0.8046, 0.5424, 0.6869], ["O", 0.6855, 0.8605, 0.8376], ["Y", 0.1985, 0.2249, 0.8082], ["Y", 0.2431, 0.5133, 0.8744], ["Y", 0.0719, 0.1495, 0.8724], ["O", 0.2091, 0.8465, 0.7728], ["O", 0.8183, 0.435, 0.8459], ["O", 0.6674, 0.8267, 0.9606], ["Y", 0.472, 0.8548, 0.7499], ["O", 0.8651, 0.721, 0.6573], ["O", 0.9305, 0.9577, 0.8962], ["O", 0.077, 0.313, 0.7142], ["Y", 0.5225, 0.6348, 0.6852], ["Y", 0.286, 0.005, 0.8704], ["O", 0.8406, 0.6541, 0.9003], ["O", 0.8533, 0.9595, 0.7097], ["Y", 0.0363, 0.6557, 0.7469], ["Y", 0.6916, 0.2383, 0.8732], ["O", 0.3707, 0.6625, 0.7765], ["Y", 0.5397, 0.6823, 0.8092], ["Hf", 0.1886, 0.6903, 0.9329], ["O", 0.6686, 0.8255, 0.6566], ["O", 0.9036, 0.6981, 0.7775], ["Y", 0.5023, 0.1432, 0.9354], ["Y", 0.7702, 0.7661, 0.8709], ["Y", 0.4635, 0.3743, 0.8685], ["Y", 0.7998, 0.0021, 0.9327], ["Y", 0.5153, 0.8609, 0.8716], ["Y", 0.9958, 0.841, 0.9319], ["Y", 0.7759, 0.7521, 0.7482], ["Y", 0.7373, 0.2574, 0.7462], ["Y", 0.2087, 0.4891, 0.7446], ["O", 0.3212, 0.1538, 0.6596], ["Y", 0.2945, 0.3109, 0.9335], ["O", 0.3495, 0.6679, 0.6585], ["Y", 0.229, 0.682, 0.8098], ["O", 0.6596, 0.5915, 0.715], ["O", 0.608, 0.5676, 0.8421], ["O", 0.1636, 0.0867, 0.7158], ["O", 0.9988, 0.0121, 0.7828], ["O", 0.5982, 0.3344, 0.9015], ["O", 0.1788, 0.8357, 0.661], ["O", 0.5291, 0.0609, 0.7655], ["O", 0.3449, 0.1714, 0.9587], ["O", 0.1584, 0.8213, 0.9592], ["O", 0.3797, 0.2118, 0.7831], ["Hf", 0.3201, 0.8019, 0.6837], ["O", 0.9807, 0.0008, 0.9574], ["O", 0.2269, 0.6786, 0.7194], ["O", 0.6721, 0.3456, 0.6594], ["O", 0.3779, 0.9639, 0.712], ["O", 0.0232, 0.5151, 0.9579], ["O", 0.614, 0.5744, 0.7785], ["O", 0.4942, 0.0337, 0.8891], ["O", 0.2201, 0.3188, 0.765], ["O", 0.8297, 0.1303, 0.6554], ["O", 0.6645, 0.3277, 0.96], ["O", 0.7048, 0.141, 0.8286], ["Y", 0.5448, 0.1766, 0.8056], ["O", 0.8328, 0.2074, 0.9034], ["Y", 0.2637, 0.2957, 0.6855], ["Y", 0.0126, 0.1333, 0.7426], ["O", 0.7096, 0.1491, 0.7041], ["O", 0.8712, 0.1959, 0.7694], ["O", 0.3469, 0.7131, 0.9026], ["O", 0.4222, 0.4953, 0.9021], ["O", 0.884, 0.4496, 0.7198], ["Y", 0.9442, 0.3281, 0.6819], ["Hf", 0.7094, 0.9805, 0.6854], ["Hf", 0.9946, 0.3448, 0.9325], ["O", 0.6424, 0.8244, 0.9009], ["O", 0.5001, 0.4973, 0.9582], ["O", 0.4986, 0.9757, 0.6588], ["O", 0.663, 0.8546, 0.7722], ["O", 0.2776, 0.3613, 0.846], ["Y", 0.6908, 0.5042, 0.9352], ["O", 0.9528, 0.7484, 0.7163], ["Y", 0.3178, 0.0561, 0.7469], ["O", 0.4989, 0.2579, 0.7241], ["Y", 0.4898, 0.6785, 0.9346], ["Y", 0.0016, 0.6358, 0.8693], ["Y", 0.8046, 0.0286, 0.8052], ["O", 0.4721, 0.1982, 0.8472], ["O", 0.4552, 0.4585, 0.6572], ["O", 0.9926, 0.2, 0.8288], ["O", 0.321, 0.6704, 0.9607]]}, "definitions": "The barrier for holes is the channel's valence edge less the insulator's, and that for electrons is the insulator's conduction edge less the channel's. By our own rule, the glass's valence edge passes over one filled level for every 20 anions, which in oxides usually puts it 0.2 to 0.7 eV under the highest, and with nitrogen can put it further. Its conduction edge passes over up to as many empty levels that are spread over fewer than ten atoms.", "run_times": ["r²SCAN and HSE06 on the channel's crystal (4 atoms): 11 s on 16 vCPUs (Intel Xeon).", "melt, quench and vibrations of the glass with PET-MAD, 6 runs (102 atoms): 1,525 to 1,653 s each on 4 vCPUs (AMD EPYC).", "r²SCAN relaxation of the glass in the DFT code, 6 runs (102 atoms): 103 to 610 s each on 16 vCPUs (AMD EPYC, Intel Xeon).", "levels of the glass in the DFT code, once with HSE06 and twice with dielectric-dependent PBE0, 6 runs (102 atoms): 237 to 523 s each on 16 vCPUs (AMD EPYC).", "melt and quench of the insulator on the channel with PET-MAD, 10 runs (279 atoms): 675 to 1,800 s each on 16 vCPUs (AMD EPYC, Intel Xeon).", "r²SCAN relaxation of the stack in the DFT code, 10 runs (369 atoms): 361 to 795 s each on 16 vCPUs (AMD EPYC, Intel Xeon)."]}